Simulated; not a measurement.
{"property": "migration barrier of a dopant or an impurity", "host": "TaC", "host_structure": "rock-salt", "guest": "Nb", "defect": "Nb on a site of Ta, paired with a vacancy of Ta", "definition": "The highest point of the lowest path that was found on which the guest can travel without end in at least one direction, counted from the defect's lowest form (a form is a relaxed local minimum). As for diffusion in equilibrium, the path needn't pass through that form, though a guest that starts there has to get out of it first. Only paths on which the vacancy stays within 4.5 Å of the guest's site count, so the path has any way that the vacancy needs round the guest as well as their exchange. At most one host atom may be on a site of another element, and it has to stay near the guest. It leaves out the energy to form the vacancy.", "method": "Plane-wave PAW DFT in our DFT code, on the host's r²SCAN lattice, with the supercell fixed and all atoms free. Forms were relaxed from many starts and joined by climbing-image elastic bands, in r²SCAN at 420 eV, in 128 sites with 2×2×2 k-points. In all it took 23 relaxations and 27 bands in r²SCAN. r²SCAN's barrier is from single points on the deciding structures, at 520 eV with 4×4×4 k-points. It has no spin polarisation. There is no zero-point, thermal, spin–orbit or added dispersion term.", "known_errors": "r²SCAN missed 10 measured activation energies of solutes in Cu and Al by 0.23 eV on average (at worst 0.56 too low). No other host was checked. The search can miss a lower form or path. A second one, with other random starts and twice the effort, moved 3 of 97 barriers by over 0.1 eV. VASP, on the same structures, came within 0.02 eV of 18 r²SCAN barriers of closed-shell defects in hosts with a gap, on average, and 0.11 at worst.", "migration_barrier_eV": {"r2SCAN": 5.33}, "r2SCAN_barrier_is_for_travel": "in all three dimensions", "highest_hop_in_which_the_guest_moves": {"top_over_the_lowest_form_eV": {"r2SCAN": 5.19}, "top_over_its_own_lower_end_in_r2SCAN_as_relaxed_eV": 5.02}, "directions": {"about": "These are r²SCAN's as relaxed, and those by extent count from form A. Directions and planes are in the conventional cell, and stand for their equivalents, which together may span more dimensions than one path does. All but the lowest had a lighter search, and so are upper bounds.", "r2SCAN_barriers_by_extent_of_travel_eV": {"in all three dimensions": 5.19}}, "path": {"about": "Structures and energies here are r²SCAN's as relaxed, before the final single points, and energies count from form A. A letter stands for all of a form's copies by symmetry, and a hop may be taken either way. Up to five of the lowest forms are listed, with those on the path. Other atoms than those named may lie well off their sites.", "forms": {"A": {"r2SCAN_energy_eV": 0.0, "is": "Nb on a site of Ta, with a site of Ta empty 4.5 Å from its own. Nearest to the guest are 6 C at 2.20 to 2.27 Å."}, "B": {"r2SCAN_energy_eV": 0.04, "is": "Nb on a site of Ta, with a site of Ta empty 3.2 Å from its own. Nearest to the guest are 6 C at 2.19 to 2.30 Å."}, "C": {"r2SCAN_energy_eV": 2.26, "is": "Nb on a site of Ta, with a site of Ta empty 3.2 Å from its own. Nearest to the guest are 7 C at 2.18 to 2.33 Å."}, "D": {"r2SCAN_energy_eV": 2.28, "is": "Nb on a site of Ta, with a site of Ta empty 3.2 Å from its own. Nearest to the guest are 6 C at 2.23 to 2.33 Å."}, "E": {"r2SCAN_energy_eV": 2.3, "is": "Nb on a site of Ta, with a site of Ta empty 4.5 Å from its own. Nearest to the guest are 5 C at 2.21 to 2.26 Å."}}, "hops": [{"hop": 1, "between": ["B", "B"], "largest_moves": "Nb by 3.0 Å", "r2SCAN_energies_along_it_eV": [0.04, 0.58, 2.21, 4.06, 5.06, 4.02, 2.19, 0.58, 0.06]}, {"hop": 2, "between": ["B", "B"], "largest_moves": "Ta by 3.0 Å", "r2SCAN_energies_along_it_eV": [0.04, 0.62, 2.39, 4.61, 5.19, 4.48, 2.45, 0.62, 0.06], "is_the_highest": true}], "a_sequence_of_hops_that_repeats": [1, 2], "at_the_highest_saddle": "Nearest to the guest are 6 C at 2.14 to 2.43 Å and 1 Ta at 2.65 Å.", "r2SCAN_top_of_the_lowest_path_found_that_passes_through_A_as_relaxed_eV": 5.29}, "r2SCAN_as_relaxed_by_sites_in_the_supercell_eV": {"128": 5.19}, "structures": {"about": "The cells are the host's r²SCAN ones. The atoms are those within 4.5 Å of the guest, in Å from it, as r²SCAN relaxed them. The saddle needn't lie beside the lowest form.", "space_group": "Fm-3m (225)", "conventional_cell_ang": [[4.462, 0.0, 0.0], [0.0, 4.462, 0.0], [0.0, 0.0, 4.462]], "supercell_ang": [[0.0, 8.924, 8.924], [8.924, 0.0, 8.924], [8.924, 8.924, 0.0]], "lowest_form": ["Nb 0.00 0.00 0.00", "C -0.01 0.00 -2.20", "C 2.24 0.00 0.08", "C -0.01 2.24 0.08", "C 0.00 -2.25 0.07", "C -2.25 0.00 0.07", "C -0.01 0.00 2.27", "Ta 2.21 0.00 -2.16", "Ta 0.00 2.22 -2.16", "Ta -0.01 -2.22 -2.16", "Ta -2.22 0.00 -2.16", "Ta 2.22 -2.23 0.07", "Ta 2.22 2.23 0.06", "Ta -2.23 2.23 0.07", "Ta -2.23 -2.23 0.07", "Ta 2.17 0.00 2.35", "Ta -0.01 2.17 2.35", "Ta -0.01 -2.17 2.34", "Ta -2.18 -0.01 2.34", "C 2.23 2.23 -2.16", "C 2.23 -2.24 -2.16", "C -2.24 2.23 -2.16", "C -2.24 -2.24 -2.16", "C 2.23 2.23 2.30", "C 2.22 -2.23 2.29", "C -2.24 2.23 2.30", "C -2.23 -2.23 2.30", "Ta -0.01 0.00 -4.40", "Ta 4.46 0.00 0.07", "Ta -0.01 4.46 0.07", "Ta -0.01 -4.47 0.07", "Ta -4.47 0.00 0.07"], "highest_saddle": ["Nb 0.00 0.00 0.00", "C -2.13 0.15 -0.14", "C 0.13 -2.14 -0.14", "C 0.13 0.15 2.14", "C 0.27 0.26 -2.30", "C 0.26 2.31 -0.26", "C 2.43 -0.09 0.09", "Ta 1.95 1.29 -1.25", "Ta 0.12 -2.09 2.10", "Ta -2.11 0.15 2.10", "Ta -2.13 -2.11 -0.15", "Ta -2.04 2.39 -0.15", "Ta -2.06 0.16 -2.38", "Ta 0.22 2.38 2.07", "Ta 0.23 -2.07 -2.38", "Ta 2.38 0.19 2.14", "Ta 2.40 -2.14 -0.19", "Ta 0.00 2.54 -2.55", "C -2.10 -2.08 2.08", "C -2.07 -2.06 -2.38", "C -2.07 2.38 2.06", "C 2.37 -2.10 2.10", "C 2.38 -2.12 -2.38", "C 2.38 2.38 2.12", "C -2.12 2.41 -2.40", "Ta -4.27 0.18 -0.18", "Ta 0.16 -4.31 -0.17", "Ta 0.16 0.16 4.31", "C 2.40 2.63 -2.63"]}, "warnings_in_any_run_including_those_set_aside": {"cutoff_below_recommended": "The cutoff of 420 eV is below the recommended 500 eV.", "neb_end_point": "The last end point has a residual force of 0.155 eV/Å, so the barrier from this end point is underestimated."}, "run_times": ["a stretch of the search, which is many r²SCAN relaxations and elastic bands, in our DFT code, 5 runs (127 atoms): 1,079 to 6,572 s each on 16 vCPUs (AMD EPYC).", "r²SCAN single point, at the higher cutoff and on the finer mesh, in our DFT code, 6 runs (127 atoms): 375 to 406 s each on 16 vCPUs (AMD EPYC)."]}